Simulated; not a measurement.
{"formula": "Cu2Co3O8", "space_group": "P-1", "property": "magnetic ground state among collinear orders", "method": {"name": "r²SCAN+U (U = 3 eV on Cu and 2.3 eV on Co)", "program": "dft", "known_error": "It can choose the wrong order, or give one to a crystal that really has none, and on three antiferromagnets of divalent Cu in our tests, r²SCAN with a U made the strongest coupling 1.3 to 1.9 times the measured one. Its competing phases and elements may have used any of our builds. Put on one zero, their energies agreed within 0.13 meV per atom in nine of ten, but about one magnetic run in fifty ended in another state."}, "notes": ["The moments are spins alone, and a site's is that within a sphere whose radius is about 0.4 of its atom's shortest bond.", "A label such as Co1 counts that element's sites, in the structure's order.", "In our tests on ten oxides and oxychlorides of divalent Cu, the gap in r²SCAN with a U missed measured ones by 0.4 eV on average, and was from 1.0 too narrow to 0.4 too wide.", "Where Cu is beyond divalent, the gap and the moments can be false: r²SCAN with a U gave both to LaCuO₃, whose films are paramagnetic metals (Wang et al., arXiv:2504.07369, 2025).", "With a U, an order of the d orbitals can distort a crystal far more than it really does."], "caution": "Some of these results are doubtful; see the notes after them.", "values": {"magnetic_order": "antiferromagnetic", "kind_of_order_is_decided_in_this_method": true, "net_moment_μB_per_formula_unit": 0.0, "site_moments_μB": {"Cu": [0.88, -0.88], "Co1": [0.24, -0.24], "Co2": [0.1, -0.1], "O3": [0.1, -0.1], "O1": [0.44, -0.44]}, "list_of_orders": [{"order": "the ground state's order (spins opposed in all of the Cu–Cu pairs at 2.89 Å, all at 2.98 Å, all at 3.88 Å and none at 4.64 Å)", "energy_meV_per_magnetic_atom": -30}, {"order": "parallel spins", "energy_meV_per_magnetic_atom": 0}, {"order": "spins opposed in all of the Cu–Cu pairs at 2.89 Å, none at 2.98 Å, none at 3.88 Å and none at 4.64 Å", "energy_meV_per_magnetic_atom": 33}, {"order": "spins opposed in all of the Cu–Cu pairs at 2.89 Å, all at 2.98 Å, all at 3.88 Å and all at 4.64 Å, with much smaller moments on some of the O", "energy_meV_per_magnetic_atom": 42}]}, "structure": {"cell": {"a": 4.845, "b": 5.215, "c": 5.531, "alpha": 107.65, "beta": 90.24, "gamma": 116.57}, "sites": [["Cu", "2i", 0.2174, 0.4427, 0.627], ["Co", "1a", 0, 0, 0], ["Co", "2i", 0.4745, 0.9677, 0.2455], ["O", "2i", 0.0508, 0.7611, 0.1638], ["O", "2i", 0.0832, 0.7761, 0.6941], ["O", "2i", 0.4463, 0.2243, 0.0743], ["O", "2i", 0.4825, 0.2495, 0.5532]], "relaxed_in": "r²SCAN+U (U = 3 eV on Cu and 2.3 eV on Co)", "starting_structure": "a calculated one from the Alexandria database"}, "ground_state": {"method": "r²SCAN+U", "program": "dft", "energy_above_hull_meV_per_atom": 116}, "notes_on_the_results": {"notes": ["By their coarse meshes of k-points, the list's energies can be several meV off.", "The crystal's relaxation began in space group C2/m with 13 atoms in the primitive cell, and didn't keep that symmetry.", "Spins are opposed in all of the Cu–Cu pairs at 2.89 Å and in all at 2.98 Å. The spins form (001) layers 1.3 to 3.9 Å apart, two up and two down.", "This is the lowest state found from 54 collinear starts. The list's distances and energies, per Cu, are from rougher runs with fewer k-points, on one structure close to the final one. With the two compared states relaxed and with the full k-points, this state lies 26 meV per Cu below parallel spins. The list leaves out further states, from +46 up.", "Parallel spins gain 288 meV per Cu by a distortion that changes the crystal's symmetry, to which an opposed order led, and the comparison allows for that.", "The electrons with a U may settle in several states, and this is the lowest that a search found in this cell. The orbitals with a U have less symmetry than the starting structure, and the atoms were free to follow. A run that starts from free atoms' orbitals, with high parallel spins, ends instead in a metal. That lies 27 meV per atom above the lowest state that a search of the orbitals finds, with both on a starting guess that a learned potential had relaxed and DFT hadn't."]}}